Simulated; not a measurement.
{"formula": "CaIn6Sn2", "space_group": "P-3m1", "property": "band gap", "method": {"name": "HSE06, without phonons or spin–orbit coupling", "program": "dft", "known_error": "In our tests HSE06 closed several narrow gaps, of up to 0.3 eV, and an optical one of 0.75 eV. A zero can also be false where the real crystal has a lower symmetry."}, "notes": ["The remaining notes are on the crystal's structure and ground state.", "r²SCAN puts grey tin, the reference for Sn, about 0.1 eV per atom too far below white tin, the metal (against the real difference in Mehl et al., arXiv:2010.07168). So a metal's formation energy can be about 0.1 eV too high for each Sn atom, as our fit to measured intermetallics also finds, with a wide scatter. That changes its energy above the hull only where elemental Sn is a competing phase."], "structure": {"cell": {"a": 5.378, "c": 9.604}, "sites": [["Ca", "1a", 0, 0, 0], ["In", "2c", 0, 0, 0.3428], ["In", "2d", "1/3", "2/3", 0.173], ["In", "2d", "1/3", "2/3", 0.5075], ["Sn", "2d", "1/3", "2/3", 0.8214]], "relaxed_in": "r²SCAN", "starting_structure": "a calculated one from the Alexandria database"}, "values": {"band_gap_eV": 0.0, "band_gap_with_spin_orbit_eV": null}, "ground_state": {"method": "r²SCAN", "program": "dft", "energy_above_hull_meV_per_atom": 65, "band_gap_eV": 0.0, "band_gap_with_spin_orbit_eV": 0.0, "magnetic_order": "none"}, "notes_on_the_results": {"notes": ["HSE06 with spin–orbit coupling wasn't run, since so plain a metal would have no gap with it either."]}, "run_times": {"this_property": ["HSE06 single point with band energies (9 atoms, 75 k-points, bands at 6 k-points): 23 s on 16 vCPUs (AMD EPYC)."]}}